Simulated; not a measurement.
{"material": "amorphous SiO₂/largely crystalline HfO₂ with an oxide layer of 50% Ce and 50% In", "family": "dipole layers between amorphous silica and largely crystalline hafnia", "design": {"dopant": "Ce", "codopant": "In", "share": 50}, "added_cations_1e14_per_cm2": {"Ce": 3.63, "In": 3.63}, "method": "Learned potentials made this structure. NEP89 quenched the two films, and PET-MAD relaxed them, and then, with every mass set to 25 u, melted the middle of the stack at 5000 K, held it at 3200 K for 4.5 ps, cooled it to 1400 K in 9 ps and then to 100 K, and relaxed it. r²SCAN at 500 eV (PAW, Γ point, dipole correction) then relaxed it for up to 12 steps, towards 0.12 eV/Å. Atoms tagged 0 stayed where the potentials put them, and those tagged 2 moved as one body. The undoped stacks' and crystalline oxides' values were calculated beforehand in the DFT code, with the same PAW files. A threshold shift is the vacuum step of a blank, which is the same stack with a layer of HfO₂, less this stack's.", "check_against_measurements": "This method missed its check: for six elements, differences between mean shifts were 0.32 V off, where 0.25 was allowed and predicting no change gives 0.44. That supports a large change's direction, and not its size. The other quantities are unchecked. No measured shift was compared for Ce. No measured shift was compared for In.", "limits": "There is no silicon channel, gate metal or fixed charge, and the layer was put at the interface by hand. The potentials have no explicit long-range electrostatics. PET-MAD's energies favour large dipoles more than r²SCAN's do, so it probably exaggerates differences between layers. The slab's free faces can set its gap. The melt's height is fixed by an assumed volume for each oxide, which the added thickness mostly repeats.", "note": "This is one small glass. Its step scatters from glass to glass by 0.6 to 1.2 V, depending on the layer, so only the mean of many is a prediction. A state's shares are as the DFT code divides it among the atoms, and another division would give other shares.", "zero_of_the_shifts": "The blank only adds HfO₂ to HfO₂, which should shift nothing, yet its vacuum step lies 0.26 ± 0.05 V from that of the stack with no layer, for an unknown cause. So the zero of these shifts is unsure by about that much, and those from the blank were mostly more negative than the measured ones.", "threshold_shift_of_all_cells_V": {"mean": -0.339, "standard_error": 0.061, "cells": 121, "mean_from_the_stack_with_no_layer": -0.083}, "r2SCAN": {"vacuum_step_hafnia_less_silica_eV": -0.938, "slab_gap_eV": 1.553, "highest_filled_state_shares": {"Si": 0.0, "O": 0.95, "Hf": 0.05, "In": 0.0, "Ce": 0.0}, "lowest_empty_state_shares": {"Si": 0.0, "O": 0.04, "Hf": 0.0, "In": 0.0, "Ce": 0.95}, "threshold_shift_V": -1.154, "largest_force_left_eV_per_angstrom": 0.104, "dopants": {"Ce": {"effective_coordination_number": 5.18, "oxygen_bond_angstrom": 2.249, "share_of_its_oxygens_on_Si": 0.38, "share_of_its_oxygens_on_Hf": 0.62}, "In": {"effective_coordination_number": 4.89, "oxygen_bond_angstrom": 2.123, "share_of_its_oxygens_on_Si": 0.47, "share_of_its_oxygens_on_Hf": 0.47}}, "Si_O_Si_bridges": 42, "oxygens_on_one_Si": 12, "O_O_bonds": 0}, "structure_from_the_learned_potentials": {"cell_angstrom": [10.5, 10.5, 29.0], "elements": "Si O Si Si Si O O O O Si O O Si O O O O O Si O O Si O O Si Si O Si O Si O O O O Si O O Si O Si O O O Si Si O Si Si Si O Si O O O Si O O O O O O O O Si O O O O O Si O O O Hf Hf Hf Hf Hf Hf O Hf O Hf O O O O O Hf Hf O O O O Hf O O O Hf O O O O O Hf O O O O Hf Hf Hf Hf O O O O O O O O Hf O Hf O O O Hf O O O O Hf O O O O Hf O Hf O O Hf O O In O O Ce O In In Ce In Ce O O O O O O O O O Ce O", "tags": "1111011000111011111000110010011000100100011110010011110001100100001101111212212111112121222112222111121212112122121122111121122111221122222212221111111111111111111111", "positions_angstrom": [[8.238, 9.407, 11.821], [9.735, 9.329, 12.441], [4.797, 8.617, 10.121], [2.37, 7.467, 9.437], [8.864, 7.868, 6.315], [10.224, 2.153, 12.009], [1.526, 6.619, 10.502], [5.533, 2.681, 6.653], [7.373, 4.471, 6.013], [2.384, 2.802, 8.868], [1.759, 4.629, 12.188], [9.289, 3.978, 10.229], [5.352, 6.068, 11.641], [10.433, 10.126, 8.544], [5.059, 10.179, 10.487], [9.154, 1.449, 9.736], [8.193, 8.54, 10.413], [3.401, 1.781, 9.655], [7.529, 7.623, 9.255], [9.747, 3.645, 5.364], [7.304, 3.575, 8.457], [9.928, 2.061, 5.744], [4.06, 5.75, 12.63], [9.891, 5.948, 12.082], [4.35, 5.27, 8.773], [6.373, 3.944, 7.163], [3.164, 8.781, 9.953], [0.784, 9.171, 7.532], [3.167, 4.187, 8.654], [4.919, 2.34, 14.097], [1.04, 4.793, 17.83], [6.188, 0.344, 5.634], [8.029, 0.079, 7.479], [1.421, 7.861, 8.217], [10.097, 2.563, 10.463], [2.064, 2.247, 7.405], [4.922, 0.519, 7.987], [6.775, 1.73, 11.686], [10.311, 8.581, 6.394], [8.949, 4.845, 6.146], [3.718, 6.763, 8.852], [5.211, 0.656, 20.036], [7.676, 0.4, 11.548], [8.459, 4.63, 9.005], [4.824, 1.014, 9.568], [1.906, 10.106, 6.848], [2.13, 1.106, 6.272], [10.165, 1.964, 13.664], [5.07, 1.144, 6.486], [5.334, 5.141, 7.504], [3.081, 4.54, 13.109], [5.724, 1.404, 12.966], [5.934, 1.958, 10.288], [7.779, 6.017, 9.534], [7.746, 10.481, 5.874], [3.649, 1.097, 5.688], [9.071, 6.394, 5.64], [5.11, 5.199, 10.253], [2.906, 9.108, 13.871], [9.815, 1.931, 7.373], [0.899, 1.515, 5.273], [3.932, 3.196, 13.133], [9.45, 4.824, 7.702], [9.256, 0.728, 8.312], [8.181, 7.773, 7.8], [7.981, 8.925, 5.434], [7.506, 3.054, 12.107], [10.179, 3.554, 14.129], [8.751, 1.072, 5.156], [0.967, 6.092, 11.957], [5.968, 8.108, 9.086], [1.035, 2.817, 9.752], [1.514, 9.299, 19.2], [6.926, 9.144, 23.414], [3.154, 7.175, 14.444], [8.676, 6.56, 22.315], [5.174, 1.308, 22.313], [3.396, 5.364, 19.683], [5.174, 6.558, 22.316], [0.911, 0.984, 14.098], [7.123, 4.816, 16.415], [8.925, 9.26, 19.184], [6.966, 5.366, 19.622], [5.189, 6.272, 20.189], [1.673, 10.439, 23.784], [6.345, 10.159, 15.339], [10.429, 5.152, 21.836], [1.649, 6.218, 20.223], [10.425, 9.147, 23.415], [1.674, 6.558, 22.32], [10.422, 10.401, 21.831], [10.156, 3.57, 19.397], [8.39, 5.533, 17.858], [3.423, 10.396, 21.829], [10.425, 3.895, 23.417], [6.926, 2.422, 22.025], [1.672, 2.745, 23.84], [7.172, 3.484, 19.49], [8.616, 2.444, 18.625], [5.73, 5.349, 17.877], [8.658, 6.377, 20.197], [8.676, 7.996, 23.842], [10.356, 1.268, 18.201], [5.174, 10.437, 23.786], [7.002, 10.272, 19.537], [10.426, 7.677, 22.025], [5.149, 7.56, 14.143], [2.76, 5.018, 14.63], [8.673, 10.438, 23.79], [3.315, 0.072, 19.486], [8.676, 1.309, 22.315], [3.425, 9.145, 23.413], [10.472, 10.437, 19.693], [1.675, 7.998, 23.843], [3.894, 8.948, 18.525], [3.802, 8.056, 16.197], [6.927, 10.395, 21.829], [3.424, 7.671, 22.028], [6.719, 7.021, 16.31], [8.212, 3.117, 16.71], [1.481, 7.113, 13.11], [2.018, 8.121, 17.519], [10.424, 2.429, 22.022], [1.453, 2.709, 18.437], [0.104, 7.241, 18.091], [6.926, 7.671, 22.026], [8.672, 5.187, 23.786], [5.075, 7.437, 17.632], [1.437, 2.835, 16.358], [2.822, 1.143, 17.876], [5.175, 2.745, 23.839], [3.421, 5.144, 21.833], [10.402, 5.599, 19.421], [8.596, 1.084, 20.221], [6.922, 5.145, 21.831], [3.424, 2.422, 22.026], [5.173, 5.186, 23.789], [3.423, 3.893, 23.417], [8.676, 2.746, 23.842], [1.672, 1.31, 22.311], [1.634, 1.249, 20.199], [5.175, 7.996, 23.84], [6.925, 3.893, 23.414], [1.675, 5.188, 23.796], [8.116, 5.409, 14.744], [8.533, 4.618, 12.797], [4.025, 1.216, 14.846], [7.17, 8.832, 12.895], [0.389, 9.066, 14.229], [6.75, 5.881, 12.405], [7.426, 1.367, 15.737], [7.305, 7.29, 14.229], [8.617, 7.913, 17.464], [2.209, 0.964, 15.821], [5.052, 9.684, 13.861], [3.06, 3.538, 19.274], [3.26, 6.489, 18.062], [7.393, 0.846, 17.894], [5.05, 7.663, 11.396], [5.98, 3.066, 15.106], [9.107, 8.266, 15.31], [8.858, 1.218, 14.263], [1.307, 9.614, 16.256], [6.576, 8.48, 18.601], [0.742, 4.809, 15.757], [1.463, 7.004, 15.75]]}, "structure_after_r2SCAN": {"cell_angstrom": [10.5, 10.5, 29.0], "elements": "Si O Si Si Si O O O O Si O O Si O O O O O Si O O Si O O Si Si O Si O Si O O O O Si O O Si O Si O O O Si Si O Si Si Si O Si O O O Si O O O O O O O O Si O O O O O Si O O O Hf Hf Hf Hf Hf Hf O Hf O Hf O O O O O Hf Hf O O O O Hf O O O Hf O O O O O Hf O O O O Hf Hf Hf Hf O O O O O O O O Hf O Hf O O O Hf O O O O Hf O O O O Hf O Hf O O Hf O O In O O Ce O In In Ce In Ce O O O O O O O O O Ce O", "tags": "1111011000111011111000110010011000100100011110010011110001100100001101111212212111112121222112222111121212112122121122111121122111221122222212221111111111111111111111", "positions_angstrom": [[8.203, 9.378, 11.77], [9.704, 9.325, 12.372], [4.76, 8.584, 10.09], [2.349, 7.436, 9.429], [8.864, 7.868, 6.315], [10.224, 2.089, 11.954], [1.468, 6.539, 10.418], [5.533, 2.681, 6.653], [7.373, 4.471, 6.013], [2.384, 2.802, 8.868], [1.677, 4.588, 12.126], [9.3, 3.987, 10.225], [5.315, 6.035, 11.613], [10.433, 10.126, 8.544], [5.008, 10.148, 10.48], [9.116, 1.461, 9.719], [8.195, 8.526, 10.361], [3.38, 1.766, 9.657], [7.508, 7.607, 9.234], [9.747, 3.645, 5.364], [7.304, 3.575, 8.457], [9.928, 2.061, 5.744], [4.006, 5.687, 12.561], [9.847, 5.958, 12.102], [4.35, 5.27, 8.773], [6.373, 3.944, 7.163], [3.117, 8.746, 9.984], [0.784, 9.171, 7.532], [3.167, 4.187, 8.654], [4.826, 2.303, 13.987], [0.802, 4.627, 17.708], [6.188, 0.344, 5.634], [8.029, 0.079, 7.479], [1.421, 7.861, 8.217], [10.088, 2.556, 10.433], [2.064, 2.247, 7.405], [4.922, 0.519, 7.987], [6.765, 1.707, 11.624], [10.311, 8.581, 6.394], [8.949, 4.845, 6.146], [3.718, 6.763, 8.852], [4.974, 0.515, 19.861], [7.624, 0.358, 11.484], [8.456, 4.627, 9.0], [4.796, 0.991, 9.56], [1.906, 10.106, 6.848], [2.13, 1.106, 6.272], [10.073, 1.87, 13.588], [5.07, 1.144, 6.486], [5.334, 5.141, 7.504], [3.011, 4.485, 13.024], [5.694, 1.408, 12.886], [5.922, 1.934, 10.232], [7.758, 6.006, 9.524], [7.746, 10.481, 5.874], [3.649, 1.097, 5.688], [9.071, 6.394, 5.64], [5.112, 5.168, 10.231], [2.835, 9.076, 13.844], [9.815, 1.931, 7.373], [0.899, 1.515, 5.273], [3.825, 3.121, 13.005], [9.45, 4.824, 7.702], [9.256, 0.728, 8.312], [8.181, 7.773, 7.8], [7.981, 8.925, 5.434], [7.505, 3.027, 12.021], [10.092, 3.46, 14.059], [8.751, 1.072, 5.156], [0.918, 6.056, 11.884], [5.948, 8.097, 9.068], [1.023, 2.813, 9.729], [1.269, 9.162, 19.058], [6.671, 9.023, 23.234], [3.111, 7.126, 14.354], [8.421, 6.439, 22.135], [4.918, 1.187, 22.133], [3.132, 5.214, 19.526], [4.918, 6.436, 22.136], [0.79, 0.868, 14.039], [6.934, 4.669, 16.253], [8.709, 9.137, 18.987], [6.736, 5.223, 19.458], [4.931, 6.155, 19.97], [1.417, 10.318, 23.604], [6.254, 10.052, 15.17], [10.174, 5.03, 21.656], [1.396, 6.093, 20.044], [10.17, 9.026, 23.235], [1.418, 6.437, 22.14], [10.166, 10.279, 21.651], [9.947, 3.42, 19.262], [8.186, 5.387, 17.745], [3.167, 10.274, 21.649], [10.17, 3.773, 23.237], [6.67, 2.3, 21.845], [1.417, 2.624, 23.66], [6.969, 3.352, 19.339], [8.413, 2.32, 18.481], [5.538, 5.189, 17.703], [8.415, 6.267, 20.027], [8.421, 7.874, 23.662], [10.14, 1.134, 18.009], [4.918, 10.316, 23.605], [6.764, 10.148, 19.377], [10.17, 7.556, 21.845], [5.069, 7.55, 14.03], [2.709, 4.955, 14.546], [8.417, 10.316, 23.609], [3.09, -0.085, 19.359], [8.42, 1.188, 22.134], [3.17, 9.023, 23.233], [10.242, 10.316, 19.524], [1.419, 7.877, 23.663], [3.652, 8.757, 18.456], [3.667, 7.906, 16.127], [6.671, 10.273, 21.649], [3.168, 7.549, 21.847], [6.537, 6.891, 16.211], [8.058, 2.994, 16.569], [1.492, 7.106, 12.972], [1.827, 7.973, 17.417], [10.169, 2.307, 21.842], [1.253, 2.558, 18.283], [-0.103, 7.073, 17.914], [6.67, 7.55, 21.846], [8.416, 5.065, 23.606], [4.875, 7.26, 17.575], [1.374, 2.745, 16.203], [2.641, 0.989, 17.736], [4.919, 2.624, 23.659], [3.166, 5.022, 21.653], [10.146, 5.443, 19.296], [8.364, 0.946, 20.045], [6.667, 5.024, 21.651], [3.168, 2.3, 21.846], [4.917, 5.065, 23.609], [3.168, 3.772, 23.236], [8.421, 2.624, 23.662], [1.416, 1.189, 22.131], [1.392, 1.124, 20.02], [4.92, 7.875, 23.66], [6.67, 3.771, 23.234], [1.419, 5.066, 23.616], [8.04, 5.339, 14.692], [8.496, 4.584, 12.753], [3.966, 1.148, 14.715], [7.134, 8.76, 12.803], [0.324, 8.929, 14.149], [6.705, 5.841, 12.378], [7.307, 1.245, 15.611], [7.214, 7.245, 14.175], [8.41, 7.741, 17.342], [2.143, 0.838, 15.682], [4.986, 9.656, 13.636], [2.839, 3.382, 19.136], [3.016, 6.3, 17.887], [7.166, 0.729, 17.739], [5.003, 7.624, 11.362], [5.842, 3.078, 14.997], [8.992, 8.16, 15.208], [8.724, 1.167, 14.124], [1.194, 9.495, 16.148], [6.361, 8.33, 18.504], [0.67, 4.719, 15.635], [1.31, 6.932, 15.576]]}, "run_times": ["melt and quench of 2 cells with the learned potential PET-MAD, 64 runs (166 atoms): 2,064 to 6,425 s each on 4 vCPUs (AMD EPYC, Intel Xeon).", "r²SCAN relaxation, 127 runs (166 atoms): 439 to 4,465 s each on 16 vCPUs (AMD EPYC, Intel Xeon).", "HSE06 single point, 4 runs (166 atoms): 802 to 1,595 s each on 16 vCPUs (AMD EPYC, Intel Xeon).", "r²SCAN relaxation, with no result as it passed its time limit: 21,604 s on 16 vCPUs (AMD EPYC)."]}